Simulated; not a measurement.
{"formula": "LiPrO2", "space_group": "P2_1/c", "property": "effective masses", "method": {"name": "r²SCAN without spin–orbit coupling or phonons, as the bare bands' conductivity masses, averaged over each edge's carriers at 300 K", "program": "Our DFT code and BoltzTraP2 26.3.1", "known_error": "We have no test with 4f electrons in the core, and in our tests against HSE06 with spin–orbit coupling, r²SCAN's mean masses were 8% off for the electrons of 12 semiconductors and 13% off for the holes of nine, which were mostly too light."}, "notes": ["A carrier's mass is the harmonic mean over directions.", "The distance to the next band is the least at one k-point, among the states within 0.1 eV of the edge.", "Real 4f levels, which are left out, can lie within the gap, and then take the place of a band edge.", "Coordinates of k are in the reciprocal axes of the conventional cell.", "The remaining notes are on the crystal's structure and ground state.", "Pr is calculated as trivalent, with its 4f electrons held in the core, so their moment and levels are left out. Its PAW file is pslibrary's, regenerated with an added f projector that was set by agreement with VASP.", "Pr's filled 4f level can really lie above the anions' bands, and narrow the gap greatly.", "The gap in r²SCAN is usually too narrow, unless a real 4f level lies inside it."], "caution": "The crystal's structure or ground state is in some doubt; see the notes after the results.", "values": {"electron_mass_mₑ": 1.4, "electron_masses_by_direction_mₑ": {"at 5° from a": 0.75, "at 5° from the normal to the ab plane": 1.4, "along b": 6.1}, "electron_density_of_states_mass_mₑ": 2.3, "effective_density_of_conduction_states_at_300_K_per_cm3": 8.6e+19, "conduction_bottom_at": "zone-boundary point k = (0.5, 0, 0)", "distance_to_the_next_conduction_band_eV": 0.32, "hole_mass_mₑ": 1.8, "hole_masses_by_direction_mₑ": {"at 3° from [101]": 0.83, "at 3° from [10−1]": 3.0, "along b": 7.4}, "hole_density_of_states_mass_mₑ": 2.5, "effective_density_of_valence_states_at_300_K_per_cm3": 1e+20, "valence_top_at": "Γ", "distance_to_the_next_valence_band_eV": 0.13}, "structure": {"cell": {"a": 5.813, "b": 6.146, "c": 5.827, "beta": 102.26}, "sites": [["Li", "4e", 0.1638, 0.1418, 0.1888], ["Pr", "4e", 0.2989, 0.57, 0.1984], ["O", "4e", 0.0733, 0.6305, 0.7961], ["O", "4e", 0.4084, 0.2386, 0.9838]], "relaxed_in": "r²SCAN", "starting_structure": "a calculated one from the Materials Project"}, "ground_state": {"method": "r²SCAN", "program": "our DFT code", "energy_above_hull_meV_per_atom": 0, "magnetic_order_without_4f_moments": "none"}, "notes_on_the_results": {"notes": ["The remaining notes are on the crystal's structure and ground state.", "Learned potentials relaxed some other structures of this formula and put them higher, and DFT didn't calculate them, so one may still be lower."]}, "run_times": {"this_property": ["Our DFT code, r²SCAN single point with band energies, 5 runs (16 atoms, 48 k-points): from 4 s (bands at 87 k-points) to 13 s (bands at 320 k-points) on 16 vCPUs (AMD EPYC), summing to 51 s.", "BoltzTraP2, band interpolation and Boltzmann transport (16 atoms, 5 bands, 599 irreducible k-points): 8 s on 4 vCPUs (AMD EPYC).", "Together these used 14 vCPU-minutes."]}}